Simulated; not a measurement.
{"formula": "Zr3Pd4Bi4", "space_group": "I-42m", "property": "Seebeck coefficient against doping and temperature", "of": {"carriers": "electrons"}, "method": {"name": "Boltzmann equation at a constant relaxation time, on HSE06's bands with spin–orbit coupling, as our own script fitted them to its levels and r²SCAN's", "program": "The DFT code and BoltzTraP2 26.3.1", "known_error": "In our tests on 16 doped crystals with gaps under 1 eV in r²SCAN, it missed 66 measured coefficients by 20 μV/K in the median, and nine in ten by under 70."}, "notes": ["BoltzTraP2 interpolated the bands from 242 k-points that symmetry leaves distinct, and misses further points near the edges by about 3 meV.", "In an intermetallic compound of a transition metal, HSE06 can make the gap far too wide.", "The undoped values hang on the gap, and the coefficient above all on the assumption that electrons and holes have the same relaxation time. At 300 K they hold only for a perfect crystal, since a real one's defects can outnumber so few carriers. At 300 K the coefficient can be tens of μV/K off, since the sums count no state over 18 kT from the Fermi level.", "Each mass is that of one parabolic band with as many electrons and the same conductivity or Seebeck coefficient. Those are of the electrons alone, and count the undoped crystal's own among them.", "The values without an axis are for grains of all orientations side by side.", "While one sign of carrier conducts, the coefficient depends on how the relaxation time changes with energy, and not on its length. The second set of values has scattering in proportion to the density of states, which in doped crystals missed measurements by more, nearly always falling short, and sometimes had the wrong sign.", "Doping only moves the Fermi level in the static crystal's bands, which is crude at 10²¹ per cm³. Phonon drag and polarons are left out, and whether the crystal can be so doped or so heated isn't calculated.", "The remaining notes are on the crystal's structure and ground state.", "Without spin–orbit coupling, the gap in r²SCAN of a compound of Pb, Bi or Po can be far wider than the real one, as it is in PbTe and Bi₂Te₃."], "structure": {"cell": {"a": 6.483, "c": 12.716}, "sites": [["Zr", "2a", 0, 0, 0], ["Zr", "4d", 0, 0.5, 0.25], ["Pd", "8i", 0.234, 0.234, 0.1298], ["Bi", "4c", 0, 0.5, 0], ["Bi", "4e", 0, 0, 0.2675]], "relaxed_in": "r²SCAN", "starting_structure": "a calculated one from the Open Quantum Materials Database"}, "values": {"net_doping_per_cm3": [1e+18, 1e+19, 1e+20, 1e+21], "seebeck_coefficient_microvolt_per_K": {"300 K": [-352, -165, -70, -50], "600 K": [-427, -284, -159, -91], "900 K": [-174, -330, -235, -121]}, "seebeck_coefficient_with_scattering_by_density_of_states_microvolt_per_K": {"300 K": [-301, -115, 9, -20], "600 K": [-374, -190, -31, -25], "900 K": [-289, -241, -84, -28]}, "seebeck_coefficient_by_axis_microvolt_per_K": {"a": {"300 K": [-350, -162, -55, -50], "600 K": [-410, -267, -135, -92], "900 K": [-137, -302, -213, -125]}, "c": {"300 K": [-362, -183, -123, -49], "600 K": [-511, -360, -226, -89], "900 K": [-298, -414, -285, -116]}}, "conductivity_over_relaxation_time_1e18_per_ohm_m_s": {"300 K": [0.088, 0.85, 6.0, 44], "600 K": [0.079, 0.7, 5.6, 42], "900 K": [0.34, 0.67, 5.0, 40]}, "conductivity_over_relaxation_time_by_axis_1e18_per_ohm_m_s": {"a": {"300 K": [0.11, 1.1, 7.1, 38], "600 K": [0.099, 0.86, 6.1, 37], "900 K": [0.39, 0.75, 5.2, 36]}, "c": {"300 K": [0.033, 0.33, 3.9, 56], "600 K": [0.041, 0.38, 4.4, 52], "900 K": [0.23, 0.51, 4.6, 47]}}, "undoped_seebeck_coefficient_microvolt_per_K": {"300 K": -320, "600 K": -155, "900 K": -126}, "undoped_seebeck_coefficient_with_scattering_by_density_of_states_microvolt_per_K": {"300 K": -864, "600 K": -439, "900 K": -290}, "undoped_seebeck_coefficient_by_axis_microvolt_per_K": {"a": {"300 K": -284, "600 K": -129, "900 K": -89}, "c": {"300 K": -618, "600 K": -300, "900 K": -255}}, "undoped_conductivity_over_relaxation_time_1e18_per_ohm_m_s": {"300 K": 5.4e-05, "600 K": 0.029, "900 K": 0.32}, "undoped_conductivity_over_relaxation_time_by_axis_1e18_per_ohm_m_s": {"a": {"300 K": 7.3e-05, "600 K": 0.037, "900 K": 0.37}, "c": {"300 K": 1.7e-05, "600 K": 0.014, "900 K": 0.22}}, "undoped_carriers_of_each_sign_per_cm3": {"300 K": 420000000000000.0, "600 K": 2.8e+17, "900 K": 3.8e+18}, "fermi_level_above_the_conduction_band_bottom_eV": {"300 K": [-0.04, 0.03, 0.18, 0.4], "600 K": [-0.15, -0.02, 0.14, 0.38], "900 K": [-0.18, -0.11, 0.09, 0.36]}, "conductivity_mass_in_electron_masses": {"300 K": [0.32, 0.33, 0.47, 0.64], "600 K": [0.39, 0.4, 0.51, 0.67], "900 K": [0.49, 0.5, 0.56, 0.71]}, "seebeck_mass_in_electron_masses": {"300 K": [0.33, 0.33, 0.51, 1.7], "600 K": [0.43, 0.45, 0.72, 1.6], "900 K": [0.7, 0.72, 0.94, 1.5]}, "highest_power_factor_over_relaxation_time_1e10_W_per_m_K2_s": {"300 K": 11, "600 K": 35, "900 K": 58}, "doping_at_that_power_factor_per_cm3": {"300 K": 7e+20, "600 K": 9e+20, "900 K": 9e+20}, "seebeck_coefficient_at_that_power_factor_microvolt_per_K": {"300 K": -60, "600 K": -98, "900 K": -126}, "with_a_coefficient_of_at_least_100_microvolt_per_K": {"highest_power_factor_over_relaxation_time_1e10_W_per_m_K2_s": {"300 K": 2.4, "600 K": 35}, "doping_at_that_power_factor_per_cm3": {"300 K": 1e+19, "600 K": 8e+20}, "seebeck_coefficient_at_that_power_factor_microvolt_per_K": {"300 K": -139, "600 K": -101}}, "gap_of_these_bands_eV": 0.54}, "ground_state": {"method": "r²SCAN", "program": "dft", "energy_above_hull_meV_per_atom": 0, "magnetic_order": "none"}, "notes_on_the_results": {"notes": ["The bands are r²SCAN's, corrected by a fit to HSE06's own levels at 47 k-points. Near the edges the fit misses a point that is left out of it by about 6 meV, on average.", "The bands have a gap of 0.54 eV, against a gap of 0.44 eV in r²SCAN with spin–orbit coupling.", "Within 0.3 eV of their bottom, the conduction bands have minima at the zone-boundary point k = (0, 0, 1) (one valley) and at the zone-boundary point k = (0, 0, 1) (one valley, 0.21 eV higher). Here k is in the reciprocal axes of the conventional cell. Valleys with a barrier of under 15 meV between them count as one.", "The undoped crystal's own electrons and holes change the coefficient by 10 μV/K or more up to 10¹⁸ per cm³ at 600 K and up to 10¹⁹ at 900 K, and the second set's often at heavier doping and lower temperature too. Those values hang on the gap, and on giving electrons and holes the same relaxation time.", "The highest power factor is sought among the dopings of 10¹⁷ to 10²¹ per cm³ that give the coefficient the carriers' own sign, and leave the Fermi level within 0.5 eV of the gap. At 300 and 600 K its coefficient is under 100 μV/K in size, so the carriers' own conduction of heat would leave a poor thermoelectric."]}, "run_times": {"this_property": ["r²SCAN+SOC single point with band energies, 9 runs (11 atoms, 75 k-points): from 14 s (bands at 5 k-points) to 48 s (bands at 57 k-points) on 16 vCPUs (AMD EPYC), summing to 4.7 min.", "Gaussian-process model of a hybrid's correction to the bands, 4 runs: 2 to 4 s each on 4 vCPUs (AMD EPYC), summing to 11 s.", "HSE06+SOC single point with band energies, 4 runs (11 atoms, 16 k-points, light settings): from 2.8 min (bands at 9 k-points) to 3.8 min (bands at 12 k-points) on 16 vCPUs (AMD EPYC), summing to 13 min.", "BoltzTraP2, band interpolation and Boltzmann transport (11 atoms, 18 bands, 242 irreducible k-points): 16 s on 4 vCPUs (AMD EPYC).", "BoltzTraP2, band interpolation and search for valleys (11 atoms, 18 bands, 242 irreducible k-points): 14 s on 4 vCPUs (AMD EPYC).", "Together these used 4.7 vCPU-hours."]}}